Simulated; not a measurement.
{"formula": "Sr2PbNiO5", "space_group": "Cmc2_1", "property": "magnetic ground state among collinear orders", "method": {"name": "r²SCAN+U (U = 2.4 eV on Ni)", "program": "dft", "known_error": "On oxides and halides with a U in our tests, it told rightly whether a magnet has a net moment or is an antiferromagnet in 158 of 184, missed measured ordered moments by 0.3 μB on average, and gave an order to 10 of 11 that really have none. Its competing phases and elements may have used any of our builds. Put on one zero, their energies agreed within 0.13 meV per atom in nine of ten, but about one magnetic run in fifty ended in another state."}, "notes": ["The moments are spins alone, and a site's is that within a sphere whose radius is about 0.4 of its atom's shortest bond.", "A label such as O3 counts that element's sites, in the structure's order.", "The values with spin–orbit coupling rest on a further run, with no atom moved and the spins started along c. All the others leave it out.", "In our tests on oxides of divalent Mn or Ni, the gap in r²SCAN with a U was mostly too narrow, by up to 1.8 eV."], "caution": "Some of these results are doubtful; see the notes after them.", "values": {"magnetic_order": "antiferromagnetic", "kind_of_order_is_decided_in_this_method": true, "net_moment_μB_per_formula_unit": 0.0, "site_moments_μB": {"Ni": [1.62, -1.62], "O3": [0.06, -0.06], "O5": [0.07, -0.07]}, "with_spin_orbit": {"sizes_of_spin_moments_μB": {"Ni": 1.62}}, "without_it_on_the_same_k_points": {"sizes_of_spin_moments_μB": {"Ni": 1.62}}, "list_of_orders": [{"order": "the ground state's order (spins opposed in all of the Ni–Ni pairs at 3.39 Å and none at 5.61 Å)", "energy_meV_per_magnetic_atom": -18.1}, {"order": "spins opposed in all of the Ni–Ni pairs at 3.39 Å and half at 5.61 Å", "energy_meV_per_magnetic_atom": -18.0}, {"order": "spins opposed in all of the Ni–Ni pairs at 3.39 Å and all at 5.61 Å", "energy_meV_per_magnetic_atom": -17.8}, {"order": "spins opposed in half of the Ni–Ni pairs at 3.39 Å and none at 5.61 Å", "energy_meV_per_magnetic_atom": -10.5}, {"order": "parallel spins", "energy_meV_per_magnetic_atom": 0}]}, "structure": {"cell": {"a": 3.39, "b": 13.767, "c": 11.051}, "sites": [["Sr", "4a", 0, 0.0894, 0], ["Sr", "4a", 0, 0.138, 0.3651], ["Pb", "4a", 0, 0.2134, 0.649], ["Ni", "4a", 0, 0.465, 0.2307], ["O", "4a", 0, 0.058, 0.6324], ["O", "4a", 0, 0.2737, 0.0137], ["O", "4a", 0, 0.3164, 0.277], ["O", "4a", 0, 0.3674, 0.679], ["O", "4a", 0, 0.4917, 0.8938]], "relaxed_in": "r²SCAN+U (U = 2.4 eV on Ni)", "starting_structure": "a calculated one from the Alexandria database"}, "ground_state": {"method": "r²SCAN+U", "program": "dft", "energy_above_hull_meV_per_atom": 98}, "notes_on_the_results": {"notes": ["By their coarse meshes of k-points, the list's energies can be several meV off.", "Spins are opposed in all of the Ni–Ni pairs at 3.39 Å. The spins form alternating (110) layers, 3.3 Å apart.", "This is the lowest state found from 12 collinear starts. The list's distances and energies, per Ni, are from rougher runs with fewer k-points, on the structure relaxed from parallel spins. With the two compared states relaxed and with the full k-points, this state lies 18.9 meV per Ni below parallel spins. The list leaves out further states, from −10.5 up.", "The electrons with a U may settle in several states, and this is the lowest that a search found in this cell. A run that starts from free atoms' orbitals, with high parallel spins, ends instead in a metal. That lies 3 meV per atom above the lowest state that a search of the orbitals finds, with both on a starting guess that a learned potential had relaxed and DFT hadn't."]}}